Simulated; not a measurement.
{"formula": "Sc6C2SeS3", "space_group": "C2/m", "property": "relaxed structure and formation energy", "method": {"name": "r²SCAN", "program": "dft", "known_error": "On compounds other than oxides and halides in our tests, it missed measured formation enthalpies by 0.06 eV per atom and volumes by 1.6% on average. Its competing phases and elements may have used any of our builds. Put on one zero, their energies agreed within 0.13 meV per atom in nine of ten, but about one magnetic run in fifty ended in another state."}, "notes": ["A learned potential took the relaxation's first steps, and DFT finished it. No distortion of lower symmetry was looked for, except any that an order of spins or orbitals brings, so the crystal may be unstable against one.", "The hull is built from a list of measured and predicted phases of these elements, in the same method. Most of those were relaxed by a learned potential and then loosely by DFT, which in a few left the potential's cell as it was.", "In our tests the cohesive energies of 22 transition metals missed by 0.4 eV per atom on average, and a compound carries its elements' errors in proportion.", "The states at the Fermi level are averaged over about 0.1 eV.", "A label such as Sc1 counts that element's sites, in the structure's order.", "The formation energy is relative to hcp Sc (ferromagnetic in r²SCAN, unlike the real metal; the moments lower that metal by about 40 meV per Sc atom), graphite, trigonal Se and orthorhombic S₈.", "Our list of phases has no other structure of this formula, so none was compared."], "structure": {"cell": {"a": 15.716, "b": 3.545, "c": 7.328, "beta": 103.39}, "sites": [["Sc", "4i", 0.1748, 0, 0.1305], ["Sc", "4i", 0.178, 0, 0.5637], ["Sc", "4i", 0.4781, 0, 0.7255], ["C", "4i", 0.3303, 0, 0.6615], ["Se", "2a", 0, 0, 0], ["S", "2c", 0, 0, 0.5], ["S", "4i", 0.3383, 0, 0.165]], "relaxed_in": "r²SCAN", "before_relaxation": {"source": "a calculated one from the Alexandria database", "space_group": "C2/m", "cell": {"a": 15.767, "b": 3.551, "c": 7.347, "beta": 103.35}, "sites": [["Sc", "4i", 0.1753, 0, 0.1309], ["Sc", "4i", 0.1779, 0, 0.5636], ["Sc", "4i", 0.4773, 0, 0.7253], ["C", "4i", 0.3299, 0, 0.6613], ["Se", "2a", 0, 0, 0], ["S", "2c", 0, 0, 0.5], ["S", "4i", 0.3387, 0, 0.165]]}}, "values": {"formation_energy_eV_per_atom": -1.699, "energy_above_hull_meV_per_atom": 25, "cohesive_energy_eV_per_atom": 5.93, "band_gap_eV": 0.0, "states_at_fermi_level_per_eV_per_atom": 0.33, "unenhanced_sommerfeld_coefficient_mJ_per_K2_per_mol_of_atoms": 0.77, "density_g_per_cm3": 3.92, "volume_Å3_per_atom": 16.55, "magnetic_order": "none", "dimensions_of_bonding": 3, "is_polar": false, "nearest_neighbours_Å": {"Sc–C": 2.26, "Sc–S": 2.5, "Sc–Se": 2.64}, "neighbours": {"Sc1": "2 C at 2.35 Å, 3 S (1 at 2.52 and 2 at 2.77 Å), 1 Se at 2.69 Å and 7 Sc at 3.16 to 3.55 Å [ScC₂S₃Se octahedron, angles 80 to 98°]", "Sc2": "3 C (1 at 2.33 and 2 at 2.40 Å), 3 S (2 at 2.72 and 1 at 2.73 Å) and 9 Sc at 3.16 to 3.55 Å [ScC₃S₃ octahedron, angles 81 to 96°]", "Sc3": "1 C at 2.26 Å, 3 S (2 at 2.50 and 1 at 2.81 Å), 2 Se at 2.64 Å and 7 Sc (4 at 3.35, 1 at 3.53 and 2 at 3.55 Å) [ScCS₃Se₂ octahedron, uneven bonds, angles 81 to 99°]", "C": "6 Sc at 2.26 to 2.40 Å", "Se": "6 Sc (4 at 2.64 and 2 at 2.69 Å)", "S1": "6 Sc (4 at 2.50 and 2 at 2.73 Å)", "S2": "6 Sc at 2.52 to 2.81 Å"}, "lowest_mixture_of_other_formulas": [{"formula": "Sc3CS2", "space_group": "C2/m", "share_of_atoms": 0.667, "formation_energy_eV_per_atom": -1.777, "structure_is_by_analogy": true}, {"formula": "Sc6C2Se3S", "space_group": "C2/m", "share_of_atoms": 0.333, "formation_energy_eV_per_atom": -1.618, "structure_is_from": "Alexandria"}], "energy_above_that_mixture_meV_per_atom": 25}, "notes_on_the_results": {"notes": ["Through its 2 C, 1 Se and 3 S, Sc1 shares edges with 12 Sc, and corners with 6 Sc (Sc–C/S/Se–Sc 169 to 180°). Through its 3 C and 3 S, Sc2 shares edges with 12 Sc, and corners with 6 Sc (Sc–C/S–Sc 171 to 180°). Through its 1 C, 2 Se and 3 S, Sc3 shares edges with 12 Sc, and corners with 6 Sc (Sc–C/S/Se–Sc 169 to 180°).", "No lower state came from starting with parallel spins."]}, "run_times": {"relaxation_and_ground_state": ["The learned potential PET-MAD, first guess at the structure, which DFT may not use (12 atoms): 13 s on 4 vCPUs (AMD EPYC).", "r²SCAN single point, 2 runs (12 atoms): 14 s (160 k-points, light settings) and 18 s (60 k-points, spin-polarised) on 4 vCPUs (AMD EPYC).", "r²SCAN single point, 3 runs (12 atoms): from 9 s (160 k-points, spin-polarised, light settings) to 12 s (540 k-points) on 16 vCPUs (AMD EPYC), summing to 32 s.", "r²SCAN relaxation (12 atoms, 192 k-points, 5 steps): 11 s on 16 vCPUs (AMD EPYC).", "r²SCAN single point with band energies (12 atoms, 270 k-points, bands at 341 k-points): 14 s on 16 vCPUs (AMD EPYC).", "Together these used 18 vCPU-minutes."]}}